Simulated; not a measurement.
{"step": "CH3NHC* → CH2NHC* + H*", "face": "δ-Ni₂Si(100)", "about": "Part of a network of reactions for the thermal atomic layer deposition of Ni2Si on itself. The slab was cut from the crystal at rev-vdW-DF2's lattice (a = 5.016, b = 3.715, c = 7.040 Å), and is 6.9 Å thick, with its lowest 44% of atoms held and Ni outermost. In rev-vdW-DF2 it had the lowest surface energy, by only 1 to 3%, of 57 endings of 9 low-index faces that aren't polar, each in its smallest cell, at chemical potentials midway between those of the film's equilibria with its two neighbouring solids. In rev-vdW-DF2's tests of this slab with Cl, CO and an adatom, a finer k-mesh than the energies' moved an energy of adsorption by up to 0.007 eV (0.5%), a wider cell (where the site was the same) by 0.009 eV (0.7%), and more held layers by 0.07 eV (5.0%), where the percentages are of those energies' mean size. The film is taken to be this form of the crystal, though it may grow in another, or be amorphous.", "method": "Plane-wave PAW DFT in our DFT code. rev-vdW-DF2 made the structures and vibrations, from starts that learned potentials proposed, and r²SCAN+rVV10, optB88-vdW and RPBE are single points on those structures. optB88-vdW is close kin to rev-vdW-DF2, so their agreement shows little, and RPBE has no dispersion, so it binds large fragments too weakly. A star marks what is adsorbed. Each fragment is alone in its cell on a clean face, where a film that grows is crowded and rough. Energies are electronic, with no zero-point energy unless they say so. The slab is Ni48Si24, with its lowest 32 atoms held, in a cell of 1.05 nm² by 22.5 Å, with a dipole correction. Its k-mesh is 2×2 shifted for structures and 3×3 for energies, which are extrapolated from a Gaussian smearing of 0.2 eV. Each energy had a search for lower electronic states. rev-vdW-DF2's also tested for a magnet, and the other methods have spin only where it found one. Wavenumbers are with the slab held still, so by the reduced mass the stretch of a bond to one of its atoms is too low, by up to about half where that atom is much the lighter. Reactants and products are each at their lowest found, and apart, from runs that aren't among those timed here. Atoms count as bonded within 1.22 times the sum of their covalent radii plus 0.1 Å, and hollows of different stacking aren't told apart.", "search": "The learned potential PET-MAD began 18 scans and 40 guesses with the bonds half made, and refined the lowest, which it also tried at 24 other places. Another learned potential climbed from 32 copies of the lowest tops. DFT tried 3 of the lowest paths, and a lower one may exist. Moves between sites and conformers are taken to be faster than the step. One calculator jumped between all these structures, which is the likely cause of any warning on its trajectory's energy.", "known_errors": ["Against 15 barriers of small molecules on Ru, Rh, Ir and NiAl, derived from measurements (three are those of functionals that match molecular beams, one of them RPBE), the mean absolute error was 0.41 eV (46% of the mean size) in rev-vdW-DF2, 0.50 (55%) in r²SCAN+rVV10, 0.35 (39%) in optB88-vdW and 0.16 (18%) in RPBE. On average rev-vdW-DF2 put the 7 from the gas 0.56 eV (77%) too low, the 5 splittings on the surface 0.29 eV (31%) too low and the 3 recombinations 0.28 eV (22%) too high. In rev-vdW-DF2, 29 differences between them of over 0.2 eV (0.87 on average) were 58% off, and 86% had the right sign. So rev-vdW-DF2 missed our pass mark (0.2 eV and 25%, with differences under 50% off and 85% right in sign). RPBE met it. Trends between faces are barely tested. No measured case had a halogen, a precursor or a large ligand, or was on Mo or a silicide.", "A random 162 steps were searched again on PET-MAD alone, about three times as hard and from another seed. In rev-vdW-DF2 its top was over 0.1 eV lower (about 14% of a typical barrier) in 24, and that much higher in 11. Only 10 of the lower ones were converged saddles that lead to the products, and those were at most 0.5 eV lower.", "As a test of the program alone, VASP made r²SCAN+rVV10 single points on the same structures for 1099 steps of smaller fragments without spin. Its barriers differed from our DFT code's by a mean 0.004 eV (0.6% of their mean size), and by at most 0.03."], "outcome": "The top is a saddle that was converged on DFT's forces, with a negative curvature along its mode. DFT relaxations from its two sides gave the structures before and after it. Those could stop at 0.05 eV/Å, so either may be a shelf and no true minimum.", "top_above_the_reactants_eV": {"rev-vdW-DF2": 1.03, "r²SCAN+rVV10": 1.16, "optB88-vdW": 1.07, "RPBE": 1.02, "range": "0.14 eV, 13% of their mean size (0.13 eV without RPBE)"}, "reaction_energy_eV": {"rev-vdW-DF2": 0.58, "r²SCAN+rVV10": 0.57, "optB88-vdW": 0.65, "RPBE": 0.76, "range": "0.19 eV, 30% of their mean size (0.08 eV without RPBE)", "signs": "agree"}, "rates": {"about": "By transition-state theory, at kT/h over the highest in free energy of the top and the two sides, with no tunnelling, diffusion or count of equivalent paths. Where two fragments meet, a constant is per site, and is to be multiplied by both coverages. The adsorbate's atoms vibrate harmonically on a rigid slab, with imaginary modes and those under 50 cm⁻¹ raised to that, which understates the entropy of what is loosely bound.", "°C": [200, 300, 400], "forward": {"rev-vdW-DF2_zero_point_change_to_the_top_eV": -0.18, "rev-vdW-DF2_prefactor_over_the_top_at_300_°C_per_s": "3.1e+12", "log10_rate_constant_per_s": {"rev-vdW-DF2": [3.4, 5.0, 6.2], "r²SCAN+rVV10": [2.1, 3.9, 5.3], "optB88-vdW": [3.0, 4.7, 5.9], "RPBE": [3.5, 5.2, 6.3], "range": [1.4, 1.3, 1.0], "range_without_RPBE": [1.3, 1.1, 0.9]}}, "backward": {"rev-vdW-DF2_zero_point_change_to_the_top_eV": -0.04, "rev-vdW-DF2_prefactor_over_the_top_at_300_°C_per_s": "2.0e+13", "log10_rate_constant_per_s": {"rev-vdW-DF2": [8.8, 9.7, 10.3], "r²SCAN+rVV10": [7.3, 8.4, 9.2], "optB88-vdW": [9.2, 10.0, 10.5], "RPBE": [10.9, 11.4, 11.7], "range": [3.6, 3.0, 2.5], "range_without_RPBE": [1.9, 1.6, 1.3]}}}, "in_rev-vdW-DF2": {"apart": {"CH3NHC*": "C to 3 Ni and 1 Si; N to 1 Ni", "CH2NHC*": "C to 3 Ni and 1 Si; N to 1 Ni; C to 1 Si", "H*": "H to 2 Ni"}, "along_the_path": {"before": {"eV_against_the_top_on_the_structures_mesh": -0.91, "parting_C4–H5_Å": 1.1, "bonded": "C to 2 Ni"}, "top": {"eV_against_the_top_on_the_structures_mesh": 0.0, "parting_C4–H5_Å": 1.63, "bonded": "C to 2 Ni and 1 Si; C to 1 Ni; H to 1 Ni"}, "after": {"eV_against_the_top_on_the_structures_mesh": -0.34, "parting_C4–H5_Å": 2.44, "bonded": "C to 2 Ni and 1 Si; C to 1 Ni; H to 2 Ni"}}, "at_the_top": {"bonds_to_the_slab_Å": {"C1–Ni(s)": [1.84, 1.86], "C1–Si(s)": [2.33], "C4–Ni(s)": [2.15], "H5–Ni(s)": [1.55]}, "own_bonds_Å": {"C1–N2": 1.33, "N2–H3": 1.03, "N2–C4": 1.44, "C4–H6": 1.09, "C4–H7": 1.1}, "bader_charge_e": -0.43, "bader_charges_e": {"C1": 0.05, "N2": -1.14, "H3": 0.4, "C4": 0.2, "H5": -0.07, "H6": 0.04, "H7": 0.08}, "work_function_eV": {"clean": 4.95, "with_it": 4.32}, "d_band_centre_of_the_bonded_atoms_when_clean_eV": -1.43, "largest_move_of_a_slab_atom_Å": 0.45, "wavenumbers_cm-1": "840i 136 181 239 307 346 414 530 561 671 703 941 1050 1146 1317 1384 1429 1655 2990 3072 3358", "structure_Å": "C1 0.00 0.00 1.03; N2 -0.63 0.70 1.97; H3 -0.10 1.45 2.41; C4 -2.06 0.85 2.02; H5 -2.13 2.03 0.89; H6 -2.36 1.50 2.85; H7 -2.56 -0.12 2.06; Si(s) -0.85 0.64 -1.05; Ni(s) 1.34 0.24 -0.24; Ni(s) -0.38 -1.51 0.04; Ni(s) -3.02 1.03 0.10"}}, "run_times": ["a search for a fragment's poses with the learned potential PET-MAD (79 atoms): 460 s on 16 vCPUs (AMD EPYC).", "a search for a step's saddles with the learned potential PET-MAD (79 atoms): 788 s on 16 vCPUs (Intel Xeon).", "rev-vdW-DF2 search for a saddle and its ends in our DFT code, with the learned potential PET-MAD choosing the steps (79 atoms): 794 s on 16 vCPUs (AMD EPYC).", "rev-vdW-DF2 relaxation of a slab in our DFT code (72 atoms): 23 s on 16 vCPUs (AMD EPYC).", "rev-vdW-DF2 single point on a slab in our DFT code, with a search for lower electronic states, 3 runs (72 to 79 atoms): 21 to 243 s each on 16 vCPUs (AMD EPYC).", "r²SCAN+rVV10 single point on a slab in our DFT code, with a search for lower electronic states, 2 runs (72 to 79 atoms): 89 to 177 s each on 16 vCPUs (AMD EPYC, Intel Xeon).", "optB88-vdW single point on a slab in our DFT code, with a search for lower electronic states, 2 runs (72 to 79 atoms): 32 to 69 s each on 16 vCPUs (AMD EPYC, Intel Xeon).", "RPBE single point on a slab in our DFT code, with a search for lower electronic states, 2 runs (72 to 79 atoms): 26 to 41 s each on 16 vCPUs (AMD EPYC, Intel Xeon).", "searches for saddles and their ends with a learned potential, and not DFT (79 atoms): 7 s on one shared H100.", "rev-vdW-DF2 force constants of an adsorbate by finite differences in our DFT code, 2 runs (79 atoms): 315 to 729 s each on 16 vCPUs (AMD EPYC, Intel Xeon)."]}